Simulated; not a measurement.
{"formula": "BaAgInSn2", "space_group": "I4mm", "property": "relaxed structure and formation energy", "method": {"name": "r²SCAN", "program": "dft", "known_error": "On alloys and other crystals with few anions or none in our tests, it missed measured formation enthalpies by 0.05 eV per atom and volumes by 1.5% on average. Its competing phases and elements may have used one too. Put on one zero, their energies agreed within 0.13 meV per atom in nine of ten, but about one magnetic run in fifty ended in another state."}, "notes": ["A learned potential took the relaxation's first steps, and DFT finished it. No distortion of lower symmetry was looked for, except any that an order of spins or orbitals brings, so the crystal may be unstable against one.", "The values with spin–orbit coupling rest on a further run, with no atom moved. All the others leave it out.", "The hull is built from a list of measured and predicted phases of these elements, in the same method. Most of those were relaxed by a learned potential and then loosely by DFT, which in a few left the potential's cell as it was.", "In our tests the cohesive energies of 22 transition metals missed by 0.4 eV per atom on average, and a compound carries its elements' errors in proportion.", "The states at the Fermi level are averaged over about 0.1 eV.", "The formation energy is relative to bcc Ba, fcc Ag, tetragonal In and grey Sn.", "Our list of phases has no other structure of this formula, so none was compared.", "r²SCAN puts grey tin, the reference for Sn, about 0.1 eV per atom too far below white tin, the metal (against the real difference in Mehl et al., arXiv:2010.07168). So a metal's formation energy can be about 0.1 eV too high for each Sn atom, as our fit to measured intermetallics also finds, with a wide scatter. That changes its energy above the hull only where elemental Sn is a competing phase."], "values": {"formation_energy_eV_per_atom": -0.463, "energy_above_hull_meV_per_atom": 6, "cohesive_energy_eV_per_atom": 3.23, "band_gap_eV": 0.0, "states_at_fermi_level_per_eV_per_atom": 0.37, "unenhanced_sommerfeld_coefficient_mJ_per_K2_per_mol_of_atoms": 0.87, "density_g_per_cm3": 6.91, "volume_Å3_per_atom": 28.73, "magnetic_order": "none", "formation_energy_with_spin_orbit_eV_per_atom": -0.465, "band_gap_with_spin_orbit_eV": 0.0, "states_at_fermi_level_with_spin_orbit_per_eV_per_atom": 0.35, "dimensions_of_bonding": 3, "is_polar": true, "nearest_neighbours_Å": {"Ag–In": 2.73, "Ag–Sn": 2.84, "Ba–In": 3.72}, "neighbours": {"Ba": "4 In at 3.72 Å, 8 Sn (4 at 3.80 and 4 at 3.88 Å) and 4 Ag at 3.80 Å", "Ag": "1 In at 2.73 Å, 4 Sn at 2.84 Å and 4 Ba at 3.80 Å", "In": "1 Ag at 2.73 Å, 4 Sn at 3.02 Å and 4 Ba at 3.72 Å", "Sn": "2 Ag at 2.84 Å, 2 In at 3.02 Å, 4 Sn at 3.50 Å and 4 Ba (2 at 3.80 and 2 at 3.88 Å) [distorted cuboctahedron]"}, "lowest_mixture_of_other_formulas": [{"formula": "BaAgSn3", "space_group": "I4mm", "share_of_atoms": 0.5, "formation_energy_eV_per_atom": -0.442, "structure_is_by_analogy": true}, {"formula": "BaAgIn2Sn", "space_group": "I4mm", "share_of_atoms": 0.5, "formation_energy_eV_per_atom": -0.497, "structure_is_from": "OQMD"}], "energy_above_that_mixture_meV_per_atom": 6}, "structure": {"cell": {"a": 4.949, "c": 11.728}, "sites": [["Ba", "2a", 0, 0, 0], ["Ag", "2a", 0, 0, 0.3735], ["In", "2a", 0, 0, 0.6064], ["Sn", "4b", 0, 0.5, 0.2547]], "relaxed_in": "r²SCAN", "before_relaxation": {"source": "a calculated one from the Open Quantum Materials Database", "space_group": "I4mm", "cell": {"a": 5.013, "c": 11.678}, "sites": [["Ba", "2a", 0, 0, 0], ["Ag", "2a", 0, 0, 0.3686], ["In", "2a", 0, 0, 0.603], ["Sn", "4b", 0, 0.5, 0.2523]]}}, "notes_on_the_results": {"notes": ["The relaxed crystal is itself among the listed phases, one from OQMD.", "No moments survive from a start with parallel spins."]}, "run_times": {"relaxation_and_ground_state": ["The learned potential PET-MAD, first guess at the structure, which DFT may not use (5 atoms): 11 s on 4 vCPUs (AMD EPYC).", "r²SCAN single point, 4 runs (5 atoms): from 7 s (200 k-points, light settings) to 15 s (200 k-points, spin-polarised, light settings) on 4 vCPUs (AMD EPYC), summing to 46 s.", "r²SCAN relaxation, 2 runs (5 atoms): 21 s (256 k-points, 6 steps) and 29 s (600 k-points, 5 steps) on 4 vCPUs (AMD EPYC).", "r²SCAN single point with band energies (5 atoms, 400 k-points, bands at 153 k-points): 33 s on 4 vCPUs (AMD EPYC).", "r²SCAN single point with density of states (5 atoms, 147 k-points, 1,176-point k-mesh for the density of states): 21 s on 4 vCPUs (AMD EPYC).", "r²SCAN+SOC single point with density of states (5 atoms, 147 k-points, 1,176-point k-mesh for the density of states): 23 s on 16 vCPUs (AMD EPYC).", "Together these used 17 vCPU-minutes."]}}